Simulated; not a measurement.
{"formula": "CeMgGa", "space_group": "P-62m", "property": "a calculation that gave no result", "of": {"calculation": "the vibrations' shifts with pressure"}, "method": {"name": "the vibrations' shifts with pressure, for the crystal as relaxed in r²SCAN", "program": "dft"}, "notes": ["The remaining notes are on the crystal's structure and ground state.", "r²SCAN leaves the 4f electron of trivalent Ce at the Fermi level, which can make an insulator a metal. A partly filled 4f shell has several states in r²SCAN, and a calculation can end in one that is up to 0.1 eV per atom above the lowest.", "r²SCAN can give a metal moments that are too large, or that the real one lacks, and can choose the wrong order."], "caution": "The crystal's structure or ground state is in some doubt; see the notes after the results.", "structure": {"cell": {"a": 7.489, "c": 4.587}, "sites": [["Ce", "3f", 0.4235, 0, 0], ["Mg", "3g", 0.7583, 0, 0.5], ["Ga", "1a", 0, 0, 0], ["Ga", "2d", "1/3", "2/3", 0.5]], "relaxed_in": "r²SCAN", "starting_structure": "a measured one from the Crystallography Open Database"}, "ground_state": {"method": "r²SCAN", "program": "dft", "energy_above_hull_meV_per_atom": 0, "magnetic_order": "antiferromagnetic", "kind_of_order_is_decided_in_this_method": false}, "notes_on_the_results": {"notes": ["The force constants of the relaxed, squeezed and stretched cells couldn't all be had. The electrons, or their response, did not reach self-consistency.", "The remaining notes are on the crystal's structure and ground state.", "The magnetic order is undecided, since the states that were compared may fill their orbitals differently."]}, "run_times": {"this_calculation": ["r²SCAN relaxation in a fixed cell, 5 runs (18 atoms, 294 k-points, spin-polarised): from 2.1 min (1 step) to 3.0 min (2 steps) on 16 vCPUs (AMD EPYC), summing to 13 min.", "r²SCAN finite-difference Γ-point phonons with their ground state, with its SCF unconverged, 2 runs (18 atoms, 294 k-points, spin-polarised): 27 to 37 min each on 16 vCPUs (Intel Xeon).", "Together these used 20 vCPU-hours."]}}